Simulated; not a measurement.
{"series": "infrared bands: addition to dangling bonds, as the crystal changes (reaction: C₂H₂(g) → C₂H₂*; face: (001)-2×1; cover of the other sites: H; site: the two atoms of one dimer)", "what_changes": "the crystal", "about": "These values are gathered from the members' own records, and the series may have further members that aren't given here. A pair of members is compared in the methods that have both. The methods disagree on it if two put it in opposite orders, each by more than any stated margin, and it's otherwise too close to tell if one is within that margin. Signs are counted likewise. A percentage is null where the mean size is within the margin. Agreement between methods doesn't show that they're right.", "quantities": [{"quantity": "the harmonic wavenumber of the mean C–H stretch of CH on A and C, after the step, in cm⁻¹", "methods_and_checks": ["Plane-wave PAW DFT on slabs in VASP 6.6.1, with each method's force constants at its own minimum, for the atoms around the named group alone. In the quantity's name, M stands for an added group's central atom, A for one of the face's own atoms other than C, N, O or a chalcogen, and Hal for a halogen. A mean is over r²SCAN+rVV10's modes of that motion, by our code's assignment, whatever their phase or intensity, so neither it nor a highest mode need be where a member's band peaks. The other methods' modes are matched to those. Anharmonicity, which these values lack, lowers a stretch of H by about 4%, or more if it's hydrogen-bonded. Against 31 measured bands of groups on semiconductors, r²SCAN+rVV10's wavenumbers (with anharmonicity for stretches of H, and otherwise harmonic) are a median 0.6% off, or 12 cm⁻¹, with 12 too high. 30 are within 6%, and the worst is 7% off. Of 23 differences of 20 cm⁻¹ or more between like bands, 23 have the right sign, and their median error is 30%. That passed our marks, which were a median of 2.5%, nine in ten within 6%, four signs in five, and differences to 50%."], "members": [{"member": "3C-SiC, at the two atoms of one dimer (bare Si and bare Si)", "note": "Here it's the mean C–H stretch of CH on C and Si.", "r²SCAN+rVV10": 3080.0, "rev-vdW-DF2": 3001.0, "PBEsol": 3020.0}, {"member": "Si, at the two atoms of one dimer (bare Si and bare Si)", "note": "Here it's the mean C–H stretch of CH on C and Si.", "r²SCAN+rVV10": 3099.0, "rev-vdW-DF2": 3015.0, "PBEsol": 3035.0}], "agreement": {"margin": 10.0, "all methods": {"on_each_member's_sign": {"agree": 2, "disagree": 0}, "on_each_pair's_order": {"agree": 1, "disagree": 0}}, "rev-vdW-DF2 against r²SCAN+rVV10": {"on_each_member's_sign": {"agree": 2, "disagree": 0}, "on_each_pair's_order": {"agree": 1, "disagree": 0}, "mean_difference": -81.5, "mean_absolute_difference_as_percent_of_the_mean_size": 2.6, "mean_absolute_difference_in_changes_between_members_as_percent_of_their_mean_size": 26.3}, "PBEsol against r²SCAN+rVV10": {"on_each_member's_sign": {"agree": 2, "disagree": 0}, "on_each_pair's_order": {"agree": 1, "disagree": 0}, "mean_difference": -62.0, "mean_absolute_difference_as_percent_of_the_mean_size": 2.0, "mean_absolute_difference_in_changes_between_members_as_percent_of_their_mean_size": 21.1}}}]}